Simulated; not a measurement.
{"formula": "Ca4LuO(BO3)3", "space_group": "Cm", "property": "elastic stiffness", "method": {"name": "r²SCAN, from the stresses under strains of about 1% with the atoms relaxed, at 0 K", "program": "dft", "known_error": "In our tests of r²SCAN on semiconductors and insulators without moments, the bulk modulus was typically 6% from the measured one (167 crystals), and the shear modulus 4%, mostly too high (57)."}, "notes": ["The constants are the independent ones, in Voigt's notation, with x along a and y in the plane of a and b.", "The first three moduli are a polycrystal's, as Hill's means of Reuss's and Voigt's bounds, and they give the sound speeds and the Debye temperature. The hydrostatic bulk modulus is a single crystal's, in the limit of zero pressure. The minimum conductivity is Cahill's estimate of what vibrations alone would carry in the same solid fully disordered, at high temperature, and isn't the crystal's.", "An elastically stable crystal can still have unstable vibrations.", "The remaining notes are on the crystal's structure and ground state.", "The gap in r²SCAN is typically 20 to 30% too narrow, by our tests."], "structure": {"cell": {"a": 8.043, "b": 15.949, "c": 3.487, "beta": 101.05}, "sites": [["Ca", "4b", 0, 0.1116, 0], ["Ca", "4b", 0.1177, 0.3172, 0.3208], ["Lu", "2a", 0.3632, 0, 0.6772], ["B", "2a", 0.7293, 0, 0.3715], ["B", "4b", 0.306, 0.1935, 0.752], ["O", "2a", 0.1943, 0, 0.1], ["O", "2a", 0.5545, 0, 0.2754], ["O", "4b", 0.146, 0.1745, 0.5559], ["O", "4b", 0.3158, 0.4253, 0.4194], ["O", "4b", 0.3318, 0.2677, 0.9531], ["O", "4b", 0.4395, 0.1386, 0.7441]], "relaxed_in": "r²SCAN", "starting_structure": "a calculated one from the Open Quantum Materials Database"}, "values": {"bulk_modulus_GPa": 112, "shear_modulus_GPa": 45.7, "young_modulus_GPa": 121, "poisson_ratio": 0.32, "elastically_stable": true, "elastic_constants_GPa": {"C11": 189, "C12": 74.6, "C13": 84.9, "C22": 193, "C23": 72.4, "C33": 169, "C44": 26.7, "C55": 47.8, "C66": 59.1, "C15": 8.4, "C25": 2.8, "C35": 4.3, "C46": 6.5}, "density_g_per_cm3": 3.99, "hydrostatic_bulk_modulus_GPa": 112, "bulk_modulus_bounds_GPa": [112, 113], "shear_modulus_bounds_GPa": [43.4, 48.0], "universal_anisotropy_index": 0.54, "bulk_over_shear_modulus": 2.46, "young_moduli_along_x_y_z_GPa": [137, 152, 122], "linear_compressibilities_along_x_y_z_per_TPa": [2.68, 2.91, 3.34], "longitudinal_sound_speed_km_per_s": 6.59, "transverse_sound_speed_km_per_s": 3.38, "mean_sound_speed_km_per_s": 3.79, "debye_temperature_K": 490, "minimum_lattice_thermal_conductivity_W_per_m_K": 1.4}, "ground_state": {"method": "r²SCAN", "program": "dft", "energy_above_hull_meV_per_atom": 7, "magnetic_order": "none"}, "run_times": {"this_property": ["r²SCAN relaxation in a fixed cell for the elastic constants, 9 runs (18 atoms, 84 k-points): from 17 s (3 steps) to 30 s (5 steps) on 16 vCPUs (AMD EPYC), summing to 3.9 min."]}}